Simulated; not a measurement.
{"series": "Capture at the levels of As_Si–P_C in 4H-SiC", "what_changes": "the charge", "about": "These values are gathered from the members' own records, and the series may have further members that aren't given here. A pair of members is compared in the methods that have both. The methods disagree on it if two put it in opposite orders, each by more than any stated margin, and it's otherwise too close to tell if one is within that margin. Signs are counted likewise. A percentage is null where the mean size is within the margin. Agreement between methods doesn't show that they're right.", "quantities": [{"quantity": "the level above the valence band, in eV", "methods_and_checks": ["DFT, in supercells of 120 to 224 sites, with the screened hybrid HSE06, r²SCAN with 1/ε∞ of exact exchange (DD-r²SCAN), the middle-range hybrid HISS and plain r²SCAN. Each has its own band edges and its own curves, along the line between the two charges' minima. A small v is a vacancy. HSE06's levels passed their lab check, missing 55 measured ones, mostly in Si, Ge and GaN, by 0.13 eV on average (10% of the gap), while HISS's and r²SCAN's failed it. HSE06's differences within a host missed by 0.14 eV, nearly their own mean size, its only three in oxides were about 0.4 eV too shallow, and no gate oxide or silicon nitride was checked."], "members": [{"member": "(+2/+1)", "note": "It lies on the hexagonal site of C and the quasi-cubic site of Si. +1 is never the stable charge. Its own record has further notes. The search for starts, in HSE06 or r²SCAN, met a state well under its own lowest As_Si–P_C(+1), at this charge or another, in which the host had rearranged further or another defect had formed. That state wasn't taken as a start.", "HSE06": 2.53, "DD-r²SCAN": 2.64, "HISS": 2.95, "r²SCAN": 2.06}, {"member": "(+1/0)", "note": "It lies on the hexagonal site of C and the quasi-cubic site of Si. +1 is never the stable charge. Its own record has further notes. The search for starts, in HSE06 or r²SCAN, met a state well under its own lowest As_Si–P_C(+1), at this charge or another, in which the host had rearranged further or another defect had formed. That state wasn't taken as a start. The search for starts, in HSE06 or r²SCAN, met a state well under its own lowest As_Si–P_C(0), at this charge or another, in which the host had rearranged further or another defect had formed. That state wasn't taken as a start.", "HSE06": 2.47, "DD-r²SCAN": 2.64, "HISS": 2.86, "r²SCAN": 2.07}], "agreement": {"margin": 0.03, "all methods": {"on_each_member's_sign": {"disagree": 0}, "on_each_pair's_order": {"agree": 0, "disagree": 0}}, "DD-r²SCAN against HSE06": {"on_each_member's_sign": {"disagree": 0}, "on_each_pair's_order": {"agree": 0, "disagree": 0}, "mean_difference": 0.14, "mean_absolute_difference_as_percent_of_the_mean_size": 5.6, "mean_absolute_difference_in_changes_between_members_as_percent_of_their_mean_size": 100.0}, "HISS against HSE06": {"on_each_member's_sign": {"disagree": 0}, "on_each_pair's_order": {"disagree": 0}, "mean_difference": 0.405, "mean_absolute_difference_as_percent_of_the_mean_size": 16.2, "mean_absolute_difference_in_changes_between_members_as_percent_of_their_mean_size": 50.0}, "r²SCAN against HSE06": {"on_each_member's_sign": {"disagree": 0}, "on_each_pair's_order": {"agree": 0, "disagree": 0}, "mean_difference": -0.435, "mean_absolute_difference_as_percent_of_the_mean_size": 17.4, "mean_absolute_difference_in_changes_between_members_as_percent_of_their_mean_size": 116.7}}}, {"quantity": "the mean of the two charges' relaxation energies, in eV", "methods_and_checks": ["DFT, in supercells of 120 to 224 sites, with the screened hybrid HSE06, r²SCAN with 1/ε∞ of exact exchange (DD-r²SCAN), the middle-range hybrid HISS and plain r²SCAN. Each has its own band edges and its own curves, along the line between the two charges' minima. A small v is a vacancy. These missed their lab check: 20 in HSE06, mostly in GaN, were too large by 0.17 eV on average (53% of their mean), as an offset and not a factor, though changes within a host were good to 28%."], "members": [{"member": "(+2/+1)", "note": "It lies on the hexagonal site of C and the quasi-cubic site of Si. +1 is never the stable charge. Its own record has further notes. HSE06's, DD-r²SCAN's, HISS's and r²SCAN's rest on an extended curve.", "HSE06": 0.62, "DD-r²SCAN": 0.65, "HISS": 0.66, "r²SCAN": 0.6}, {"member": "(+1/0)", "note": "It lies on the hexagonal site of C and the quasi-cubic site of Si. +1 is never the stable charge. Its own record has further notes.", "HSE06": 0.63, "DD-r²SCAN": 0.66, "HISS": 0.74, "r²SCAN": 0.56}], "agreement": {"margin": 0.03, "all methods": {"on_each_member's_sign": {"disagree": 0}, "on_each_pair's_order": {"agree": 0}}, "DD-r²SCAN against HSE06": {"on_each_member's_sign": {"disagree": 0}, "on_each_pair's_order": {"agree": 0, "disagree": 0}, "mean_difference": 0.03, "mean_absolute_difference_as_percent_of_the_mean_size": 4.8, "mean_absolute_difference_in_changes_between_members_as_percent_of_their_mean_size": null}, "HISS against HSE06": {"on_each_member's_sign": {"disagree": 0}, "on_each_pair's_order": {"agree": 0, "disagree": 0}, "mean_difference": 0.075, "mean_absolute_difference_as_percent_of_the_mean_size": 12.0, "mean_absolute_difference_in_changes_between_members_as_percent_of_their_mean_size": null}, "r²SCAN against HSE06": {"on_each_member's_sign": {"disagree": 0}, "on_each_pair's_order": {"agree": 0, "disagree": 0}, "mean_difference": -0.045, "mean_absolute_difference_as_percent_of_the_mean_size": 7.2, "mean_absolute_difference_in_changes_between_members_as_percent_of_their_mean_size": null}}}, {"quantity": "the classical barrier to capturing an electron, in eV, where the level is in the gap and the curves give one under 2.5", "methods_and_checks": ["DFT, in supercells of 120 to 224 sites, with the screened hybrid HSE06, r²SCAN with 1/ε∞ of exact exchange (DD-r²SCAN), the middle-range hybrid HISS and plain r²SCAN. Each has its own band edges and its own curves, along the line between the two charges' minima. A small v is a vacancy. These missed their lab check: half of 16 in HSE06 were 0.12 to 2.3 eV where the measured activation energy is under 0.09, so a high one doesn't show that the real capture is slow."], "members": [{"member": "(+2/+1)", "note": "It lies on the hexagonal site of C and the quasi-cubic site of Si. +1 is never the stable charge. Its own record has further notes. HSE06's, DD-r²SCAN's, HISS's and r²SCAN's rest on an extended curve.", "HSE06": 0.01, "DD-r²SCAN": 0.09, "HISS": 0.05, "r²SCAN": 0.0}, {"member": "(+1/0)", "note": "It lies on the hexagonal site of C and the quasi-cubic site of Si. +1 is never the stable charge. Its own record has further notes. HSE06's, DD-r²SCAN's, HISS's and r²SCAN's rest on an extended curve.", "HSE06": 0.01, "DD-r²SCAN": 0.05, "HISS": 0.01, "r²SCAN": 0.0}], "agreement": {"margin": 0.03, "all methods": {"on_each_member's_sign": {"agree": 0, "disagree": 0}, "on_each_pair's_order": {"agree": 0, "disagree": 0}}, "DD-r²SCAN against HSE06": {"on_each_member's_sign": {"agree": 0, "disagree": 0}, "on_each_pair's_order": {"agree": 0, "disagree": 0}, "mean_difference": 0.06, "mean_absolute_difference_as_percent_of_the_mean_size": null, "mean_absolute_difference_in_changes_between_members_as_percent_of_their_mean_size": null}, "HISS against HSE06": {"on_each_member's_sign": {"agree": 0, "disagree": 0}, "on_each_pair's_order": {"agree": 0, "disagree": 0}, "mean_difference": 0.02, "mean_absolute_difference_as_percent_of_the_mean_size": null, "mean_absolute_difference_in_changes_between_members_as_percent_of_their_mean_size": null}, "r²SCAN against HSE06": {"on_each_member's_sign": {"agree": 0, "disagree": 0}, "on_each_pair's_order": {"agree": 0, "disagree": 0}, "mean_difference": -0.01, "mean_absolute_difference_as_percent_of_the_mean_size": null, "mean_absolute_difference_in_changes_between_members_as_percent_of_their_mean_size": null}}}, {"quantity": "the classical barrier to capturing a hole, in eV, where the level is in the gap and the curves give one under 2.5", "methods_and_checks": ["DFT, in supercells of 120 to 224 sites, with the screened hybrid HSE06, r²SCAN with 1/ε∞ of exact exchange (DD-r²SCAN), the middle-range hybrid HISS and plain r²SCAN. Each has its own band edges and its own curves, along the line between the two charges' minima. A small v is a vacancy. These missed their lab check: half of 16 in HSE06 were 0.12 to 2.3 eV where the measured activation energy is under 0.09, so a high one doesn't show that the real capture is slow."], "members": [{"member": "(+2/+1)", "note": "It lies on the hexagonal site of C and the quasi-cubic site of Si. +1 is never the stable charge. Its own record has further notes."}, {"member": "(+1/0)", "note": "It lies on the hexagonal site of C and the quasi-cubic site of Si. +1 is never the stable charge. Its own record has further notes."}]}]}